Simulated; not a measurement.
{"material": "amorphous Al₇₄Si₁₈B₈ oxynitride with 34% N", "nominal_atomic_percent": {"Al": 31.37, "B": 3.39, "N": 19.59, "O": 38.02, "Si": 7.63}, "how_its_cells_were_made": "The learned potential PET-MAD-S 1.6 cooled 6 melts of about 100 atoms (starting temperature 3800 to 4300 K) at 100 to 120 K/ps, with its pressure corrected to DFT's, to 45% of their starting temperature, and then to 300 K in a few ps. VASP, in r²SCAN+rVV10 without spin, then relaxed each glass's atoms and volume at 0 K. Springs kept the hot anions from pairing. So fast a quench leaves more disorder than a real glass has, and the composition may really crystallise or unmix.", "cell": "Number 2 of 6. One cell's values scatter about the glass's.", "atoms_in_the_cell": {"Al": 32, "B": 4, "N": 20, "O": 38, "Si": 7}, "structure": {"method": "A learned potential's quench, last relaxed in r²SCAN+rVV10 by our DFT code.", "cubic_cell_side_angstrom": 10.423, "positions_angstrom": {"Al": [[7.56, 4.34, 7.74], [3.53, 3.83, 8.88], [3.78, 2.24, 4.92], [3.79, 0.34, 7.74], [9.75, 8.68, 0.85], [9.33, 7.46, 4.53], [2.28, 2.88, 2.8], [8.38, 3.57, 1.62], [5.54, 2.27, 8.95], [5.14, 5.14, 6.15], [4.58, 7.03, 0.92], [8.61, 2.16, 4.11], [1.78, 6.19, 9.7], [6.25, 1.74, 3.12], [0.96, 4.22, 0.87], [0.58, 6.35, 7.35], [7.66, 10.2, 9.38], [6.42, 2.69, 5.7], [3.81, 6.85, 8.15], [1.53, 0.76, 5.52], [3.79, 5.11, 3.6], [8.75, 0.75, 1.78], [7.58, 10.19, 4.93], [6.78, 7.17, 8.74], [9.22, 5.75, 10.03], [4.58, 10.11, 4.96], [6.97, 5.04, 3.92], [6.08, 7.44, 4.11], [1.68, 6.6, 2.4], [9.25, 8.66, 7.12], [0.19, 3.35, 6.59], [7.22, 6.74, 1.4]], "B": [[2.55, 4.97, 6.42], [5.63, 8.7, 6.76], [6.34, 1.43, 0.64], [3.31, 9.73, 10.38]], "N": [[5.45, 7.39, 7.44], [0.39, 9.49, 7.67], [1.46, 4.51, 2.68], [0.12, 0.07, 1.71], [6.17, 0.77, 9.82], [3.65, 5.11, 7.35], [8.05, 1.44, 5.75], [1.84, 8.45, 2.61], [3.28, 0.49, 5.97], [8.85, 0.77, 8.4], [7.73, 0.57, 3.29], [0.68, 1.67, 6.88], [5.28, 5.8, 4.42], [7.08, 3.23, 3.96], [2.45, 5.09, 5.01], [6.74, 2.65, 7.64], [2.01, 7.27, 8.02], [2.74, 0.16, 0.95], [3.0, 9.61, 9.0], [5.98, 8.9, 5.29]], "O": [[8.4, 9.82, 0.52], [9.63, 8.45, 2.9], [8.72, 8.98, 5.46], [0.31, 6.4, 3.92], [7.44, 5.06, 2.03], [4.13, 9.74, 3.33], [9.58, 4.23, 0.47], [1.51, 2.44, 1.25], [8.78, 7.12, 0.65], [7.65, 2.06, 0.92], [6.15, 6.97, 10.39], [0.05, 5.99, 8.93], [2.07, 4.34, 9.8], [2.07, 2.01, 4.29], [1.25, 4.72, 7.02], [4.77, 3.37, 5.82], [10.23, 3.87, 4.94], [5.12, 3.83, 9.61], [7.91, 8.56, 8.41], [0.71, 8.5, 10.13], [7.81, 5.66, 8.86], [0.62, 10.12, 4.48], [3.84, 2.03, 8.37], [9.1, 3.43, 7.49], [3.92, 3.32, 3.29], [9.77, 7.05, 6.38], [0.79, 1.08, 9.61], [0.99, 6.12, 0.85], [4.02, 8.75, 0.81], [3.58, 6.55, 9.91], [5.36, 9.9, 7.37], [5.95, 7.49, 2.33], [3.5, 6.26, 2.22], [7.78, 6.67, 4.15], [5.36, 1.29, 4.61], [9.43, 2.5, 2.59], [5.43, 1.59, 1.62], [6.9, 4.85, 6.23]], "Si": [[3.17, 9.39, 2.14], [1.24, 0.91, 0.72], [0.89, 4.88, 4.22], [0.52, 9.45, 3.05], [0.12, 0.69, 8.15], [1.52, 8.77, 8.71], [8.24, 1.9, 7.37]]}}, "density": {"method": "The volume that VASP's r²SCAN+rVV10 gave after the learned potential's quench.", "known_error": "It was 4% from the measured density (root mean square) in 45 oxide glasses and dense films.", "g_per_cm3": 2.92}, "thermal_conductivity": {"method": "Calculated by the harmonic theory of Allen and Feldman, in r²SCAN+rVV10 without spin, by our plane-wave PAW DFT code. That relaxed the cell's atoms again at its volume, to 0.003 eV/Å, and found its force constants by perturbation theory, at 500 eV and Γ. They were interpolated to 4×4×4 wavevectors, with the long-ranged forces of the Born charges. A mode's diffusivity sums its couplings to the others by the heat flux, and we gave that sum's delta function a Gaussian's standard deviation of 1.6 meV, which is four spacings of the lower half of the modes. The modes have Bose–Einstein statistics, and the structure is frozen at every temperature. Anharmonicity, the long free paths of sound waves, any electrons' heat and a film's interfaces are left out.", "known_error": "It usually reads low, and it failed its check on films. For about 55 bulk oxide glasses at room temperature, it gave a median 0.8 of the measured value, and 0.65 to 1.1 for eight in ten. About a quarter of those were measured as diffusivities, which we multiplied by our own heat capacities. For 19 oxide and nitride films the median was 0.8 too, but that range was 0.5 to 1.6, and it predicted the changes between one laboratory's films no better than assuming none. In–Zn and In–Ga–Zn oxides read 0.45 to 0.75, and no oxide of Hf or Zr could be checked. Other temperatures are nearly unchecked, and the cold values can be much lower still, as Si₃N₄'s was at 100 K.", "at_300_k_w_per_m_k": 1.27, "along_x_y_and_z_at_300_k_w_per_m_k": [1.21, 1.26, 1.35], "by_temperature_w_per_m_k": {"100 K": 0.496, "150 K": 0.782, "200 K": 0.999, "250 K": 1.16, "300 K": 1.27, "400 K": 1.43, "500 K": 1.51, "600 K": 1.57}}, "dielectric_response": {"method": "Perturbation theory in r²SCAN+rVV10 by our DFT code, on a shifted 2×2×2 mesh, with the ions' part from the harmonic modes at Γ. One soft mode can dominate that part in a cell.", "known_error": "These weren't themselves checked against measurements. In 356 oxide cells both constants were a median 2% above those of a method in VASP, whose static constant erred by about 25% against measured oxides. That one was 1.6 to 1.8 times too high for five of nine films with much La or Zr, and only 0.4 to 0.6 of the four highest measured constants, those of Nb₂O₅, SrTa₂O₆, LaLuO₃ and a bismuth borate.", "electronic_dielectric_constant": 3.13, "static_dielectric_constant": 13.9, "mean_born_charges_e": {"Al": 2.72, "B": 1.98, "N": -2.18, "O": -1.91, "Si": 3.02}}, "run_times": ["r²SCAN+rVV10 relaxation, perturbation theory with a field and Allen–Feldman sums in our DFT code (101 atoms): 415 s on 16 vCPUs (AMD EPYC)."]}